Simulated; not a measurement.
{"formula": "BiBr3", "space_group": "C2/m", "property": "refractive index and optical absorption", "method": {"name": "r²SCAN+rVV10 by independent particles, moved to HSE06's gap, without excitons, local fields, phonons or spin–orbit coupling", "program": "dft", "known_error": "In our tests on 54 crystals with direct gaps over 1.2 eV, it missed the refractive index measured below the gap by 3% on average, while Abbe numbers were about a quarter too high, and absorption near the edge was often only half the measured."}, "notes": ["Local fields would lower the index and the absorption most for light polarised perpendicular to its layers. In our tests on four layered semiconductors, that index less the one within the layers was 0.2 to 0.6 too high, so a large birefringence may be half the real one, and a small one many times too small or of the wrong sign. If p, d or f levels of Bi form a band edge, spin–orbit coupling mixes them, which can shrink the spread between polarisations.", "The onsets share the error of HSE06's gap. In our tests on 56 compounds of Tl, Pb or Bi, HSE06 without spin–orbit coupling missed the measured gap by 0.5 eV on average, and was usually too wide.", "Coordinates of k are in the reciprocal axes of the conventional cell.", "The remaining notes are on the crystal's structure and ground state.", "Without spin–orbit coupling, the gap in r²SCAN+rVV10 of a compound of Pb, Bi or Po can be far wider than the real one, as it is in PbTe and Bi₂Te₃.", "With spin–orbit coupling a gap in r²SCAN+rVV10 is usually too narrow, so it needn't be nearer the real one than the gap without."], "caution": "Some of these results are doubtful; see the notes after them.", "values": {"refractive_index_at_long_wavelengths": 2.28, "electronic_permittivity": 5.18, "refractive_index_at_589_nm": 2.42, "refractive_index_at_589_nm_by_polarisation": {"nearly perpendicular to the ab plane": 2.38, "at 3° from a": 2.43, "along b": 2.44}, "birefringence_at_long_wavelengths": 0.046, "birefringence_at_589_nm": 0.058, "abbe_number": 12, "onset_of_direct_absorption_at_1_per_μm_eV": 3.51, "onset_above_band_gap_eV": 0.06, "onset_of_direct_absorption_at_10_per_μm_eV": 3.95, "direct_absorption_at_589_nm_per_μm": 0, "efficiency_of_an_ideal_solar_cell_0.5_μm_thick_by_direct_absorption_percent": 1.2}, "structure": {"cell": {"a": 7.133, "b": 12.35, "c": 6.825, "beta": 110.19}, "sites": [["Bi", "4g", 0, 0.1664, 0], ["Br", "4i", 0.2428, 0, 0.2622], ["Br", "8j", 0.2463, 0.1697, 0.7439]], "relaxed_in": "r²SCAN+rVV10", "starting_structure": "a calculated one from the Materials Project"}, "ground_state": {"method": "r²SCAN+rVV10", "program": "dft", "energy_above_hull_meV_per_atom": 0, "magnetic_order": "none"}, "notes_on_the_results": {"notes": ["Every transition is moved up by 0.42 eV, which makes the least direct gap 3.45 eV, as in HSE06. That is also its band gap.", "The transition across r²SCAN+rVV10's least direct gap, at the zone-boundary point k = (0, 0, 0.5), is allowed: its Kane energy 2|p|²/m is 1.05 eV, as a mean over polarisations.", "Some polarisation reaches 1 per μm at 3.46 eV, and at 3.81 eV all of them do, a spread of 0.35 eV. The first polarisation lies nearly perpendicular to the ab plane and the last along b, 90° apart.", "Up to 10 eV, the mean ε₂, smoothed, has peaks of 9.3 at 4.5 eV and 15 at 5.1 eV.", "Spin–orbit coupling, which is left out, narrows the least direct gap by 0.94 eV, and may move the onsets by as much. The Abbe number would be lower, with the edge so near to blue light. A solar cell's efficiency could be far from this one."]}, "run_times": {"this_property": ["HSE06 single point with band energies (8 atoms, 3×3×3 k-mesh, bands at 5 k-points): 15 s on 16 vCPUs (AMD EPYC).", "r²SCAN+rVV10 single point with independent-particle optics, 2 runs (8 atoms, 4×4×4 k-mesh): 21 s (1 k-point for the optics, 20 empty bands) and 3.4 min (49 empty bands) on 4 vCPUs (AMD EPYC).", "Together these used 19 vCPU-minutes."]}}